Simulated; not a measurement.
{"formula": "CoGeTeO6", "space_group": "P-31c", "property": "relaxed structure and formation energy", "method": {"name": "r²SCAN+U (U = 2.3 eV on Co)", "program": "dft", "known_error": "On oxides and halides with a U in our tests, it missed measured formation enthalpies by 0.03 eV per atom and volumes by 1% on average. Its competing phases and elements may have used any of our builds. Put on one zero, their energies agreed within 0.13 meV per atom in nine of ten, but about one magnetic run in fifty ended in another state."}, "notes": ["A learned potential took the relaxation's first steps, and DFT finished it. No distortion of lower symmetry was looked for, except any that an order of spins or orbitals brings, so the crystal may be unstable against one.", "The values with spin–orbit coupling rest on a further run, with no atom moved and the spins started along c. All the others leave it out.", "The hull is built from a list of measured and predicted phases of these elements, in the same method. Most of those were relaxed by a learned potential and then loosely by DFT, which in a few left the potential's cell as it was.", "The energies of the metals with a U, and of O₂, F₂ and Cl₂, each have a shift that is fitted to measured formation enthalpies.", "Our list of phases has no other structure of this formula, so none was compared.", "In our tests on oxides, the gap in r²SCAN with a U missed measured ones by 0.5 eV on average, and was about as often too wide as too narrow.", "r²SCAN+U can choose the wrong magnetic order, or give one to a crystal that really has none."], "caution": "Some of these results are doubtful; see the notes after them.", "values": {"formation_energy_eV_per_atom": -1.462, "energy_above_hull_meV_per_atom": 16, "band_gap_eV": 2.71, "gap_is_direct": false, "least_direct_gap_eV": 2.82, "density_g_per_cm3": 6.08, "volume_Å3_per_atom": 10.78, "magnetic_order": "antiferromagnetic", "kind_of_order_is_decided_in_this_method": true, "net_moment_μB_per_formula_unit": 0.0, "formation_energy_with_spin_orbit_eV_per_atom": -1.454, "band_gap_with_spin_orbit_eV": 2.71, "dimensions_of_bonding": 3, "is_polar": false, "nearest_neighbours_Å": {"Ge–O": 1.9, "Te–O": 1.93, "Co–O": 2.16}, "neighbours": {"Co": "6 O at 2.16 Å [CoO₆ octahedron]", "Ge": "6 O at 1.90 Å [GeO₆ octahedron, angles 83 to 93°]", "Te": "6 O at 1.93 Å [TeO₆ octahedron, angles 82 to 94°]", "O": "1 Ge at 1.90 Å, 1 Te at 1.93 Å and 1 Co at 2.16 Å"}, "shortest_distances_of_other_pairs_Å": {"Co–Ge": 3.65}, "lowest_mixture_of_other_formulas": [{"formula": "CoTeO4", "space_group": "P2_1/c", "share_of_atoms": 0.667, "formation_energy_eV_per_atom": -1.258, "structure_is_from": "the Materials Project"}, {"formula": "GeO2", "space_group": "P4_2/mnm", "share_of_atoms": 0.333, "formation_energy_eV_per_atom": -1.917, "structure_is_from": "the Materials Project"}], "energy_above_that_mixture_meV_per_atom": 16}, "structure": {"cell": {"a": 4.988, "c": 9.003}, "sites": [["Co", "2b", 0, 0, 0], ["Ge", "2c", "1/3", "2/3", 0.25], ["Te", "2d", "2/3", "1/3", 0.25], ["O", "12i", 0.0049, 0.3599, 0.1346]], "relaxed_in": "r²SCAN+U (U = 2.3 eV on Co)", "before_relaxation": {"source": "a calculated one from the Alexandria database", "space_group": "P-31c", "cell": {"a": 5.048, "c": 9.128}, "sites": [["Co", "2b", 0, 0, 0], ["Ge", "2c", "1/3", "2/3", 0.25], ["Te", "2d", "2/3", "1/3", 0.25], ["O", "12i", 0.0048, 0.3592, 0.1341]]}}, "notes_on_the_results": {"notes": ["Through its 6 O, Co shares corners with 6 Ge and 6 Te. Through its 6 O, Ge shares edges with 3 Te, and corners with 6 Co. Through its 6 O, Te shares edges with 3 Ge, and corners with 6 Co.", "The formation energy is relative to Co's fitted energy, diamond Ge, trigonal Te and O₂'s fitted energy.", "Occupations of the d shells' natural orbitals, out of 1 for each spin, with U = 2.3 eV on Co: Co, majority 1.00 × 3, 0.99 × 2 and minority 0.99 × 2, 0.09 × 2, 0.03.", "The electrons with a U may settle in several states, and this is the lowest that a search found in this cell.", "The band gap is indirect, from M to Γ. The least direct gap lies at Γ."]}, "run_times": {"relaxation_and_ground_state": ["The learned potential PET-OMat, first guess at the structure, which DFT may not use (18 atoms): 9 s on 4 vCPUs (Intel Xeon).", "r²SCAN+U single point, 10 runs: from 8 s (18 atoms, 48 k-points, light settings) to 32 s (36 atoms, 32 k-points, spin-polarised, light settings) on 4 vCPUs (AMD EPYC), summing to 2.4 min.", "r²SCAN+U single point, 6 runs (spin-polarised): from 10 s (36 atoms, 24 k-points, light settings) to 31 s (72 atoms, 16 k-points, light settings) on 16 vCPUs (AMD EPYC), summing to 92 s.", "r²SCAN+U search for the lowest filling of the orbitals, 2 runs (18 atoms, 18 k-points, spin-polarised, light settings): 12 to 49 s each on 4 vCPUs (AMD EPYC).", "r²SCAN+U relaxation (18 atoms, 75 k-points, spin-polarised, 5 steps): 11 s on 16 vCPUs (AMD EPYC).", "r²SCAN+U single point with band energies, 2 runs (18 atoms, 256 k-points, spin-polarised): 12 s (bands at 10 k-points) and 19 s (bands at 70 k-points) on 16 vCPUs (AMD EPYC).", "r²SCAN+U single point with band energies (18 atoms, 48 k-points, bands at 9 k-points, spin-polarised): 17 s on 4 vCPUs (AMD EPYC).", "r²SCAN+U+SOC single point with band energies (18 atoms, 48 k-points, bands at 9 k-points): 44 s on 16 vCPUs (AMD EPYC).", "Together these used 63 vCPU-minutes."]}}